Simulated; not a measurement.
{"formula": "SrSbO2I", "space_group": "Cmcm", "property": "Mössbauer parameters", "of": {"nucleus": "121Sb"}, "method": {"name": "r²SCAN", "program": "dft", "known_error": "In our tests its isomer shifts missed 16 measured ones by 0.5 mm/s on average, and its quadrupole couplings missed 83 measured ones of various elements, three of them Sb's, by 10% in the median."}, "notes": ["The parameters are for atoms at rest. Velocities are for the γ ray of 37.13 keV. The coupling is eQVzz, for the ground level's tabulated quadrupole moment Q of −543 mb (Stone, IAEA, INDC(NDS)-0833, 2021).", "The isomer shift is against InSb, from the density at the nucleus by a straight line that is fitted to the measured shifts of 16 sites. In our tests that line put InSb itself at +0.47 mm/s, and not at zero. How well it ranks similar crystals hasn't been tested.", "Spin–orbit coupling is left out, which can move the gradients at and beside Sb and I. In our tests it moved some heavy elements' by next to nothing, and Bi's in Bi₂Se₃ by over half.", "The remaining notes are on the crystal's structure and ground state.", "The gap in r²SCAN is typically 20 to 30% too narrow, by our tests."], "structure": {"cell": {"a": 5.836, "b": 13.739, "c": 5.579}, "sites": [["Sr", "4c", 0, 0.1002, 0.25], ["Sb", "4c", 0, 0.4333, 0.25], ["O", "8e", 0.2792, 0, 0], ["I", "4c", 0, 0.7557, 0.25]], "relaxed_in": "r²SCAN", "starting_structure": "a calculated one, made by putting other elements into a structure from the Materials Project or the Crystallography Open Database and relaxing it with the learned potential PET-OMat"}, "values": {"sites": {"Sb": {"isomer_shift_mm_per_s": -4.05, "quadrupole_coupling_mm_per_s": 11.25, "Vzz_1e21_V_per_m2": -25.7, "asymmetry": 0.25, "Vzz_axis": "along b"}}}, "ground_state": {"method": "r²SCAN", "program": "dft", "energy_above_hull_meV_per_atom": 0, "magnetic_order": "none"}, "notes_on_the_results": {"notes": ["By Löwdin's projections, Sb's valence shell holds 1.66 s and 1.94 p electrons, of which the p orbital along the axis of Vzz holds 0.86 electrons, and the two across it 0.54 each on average. These counts move charge from anions to cations, so they compare only between sites with like neighbours, and to about 0.03 electron. In our tests such counts followed large changes of a gradient, but not always those of about 10%. In a few test crystals an s electron was worth about −19 mm/s of shift, and a p electron +1."]}, "run_times": {"this_property": ["r²SCAN single point with electric field gradients (10 atoms, 160 k-points): 24 s on 4 vCPUs (Intel Xeon).", "r²SCAN single point (10 atoms, 160 k-points): 10 s on 4 vCPUs (AMD EPYC).", "Together these used 2.3 vCPU-minutes."]}}